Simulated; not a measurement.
{"formula": "Sn3P2Se6", "space_group": "P-3", "property": "electric field gradients and quadrupole couplings", "method": {"name": "r²SCAN+rVV10", "program": "dft", "known_error": "In our tests on 74 crystals, 83 quadrupole couplings of various elements lay typically 10% from the measured ones, and within 25% four times in five, though small ones can be far off."}, "notes": ["The gradients are for atoms at rest. Vzz is the tensor's principal value of largest size. A site's number counts its element's sites in the structure's order.", "Spin–orbit coupling is left out, which can move the gradients at and beside Sn. In our tests it moved some heavy elements' by next to nothing, and Bi's in Bi₂Se₃ by over half."], "caution": "Some of these results are doubtful; see the notes after them.", "structure": {"cell": {"a": 7.235, "c": 6.535}, "sites": [["Sn", "1a", 0, 0, 0], ["Sn", "2d", "1/3", "2/3", 0.3459], ["P", "2d", "1/3", "2/3", 0.8909], ["Se", "6g", 0.0909, 0.3627, 0.7272]], "relaxed_in": "r²SCAN+rVV10", "starting_structure": "a calculated one from the Alexandria database"}, "values": {"sites": {"Sn1": {"Vzz_1e21_V_per_m2": 0.33, "asymmetry": 0.0}, "Sn2": {"Vzz_1e21_V_per_m2": -2.12, "asymmetry": 0.0}, "P": {"Vzz_1e21_V_per_m2": -7.8, "asymmetry": 0.0, "Vzz_axis": "along c"}, "Se": {"Vzz_1e21_V_per_m2": 34.0, "asymmetry": 0.27}}}, "ground_state": {"method": "r²SCAN+rVV10", "program": "dft", "energy_above_hull_meV_per_atom": 151, "magnetic_order": "none"}, "notes_on_the_results": {"notes": ["By Löwdin's projections, P's p orbital along the axis of Vzz holds 1.21 electrons, and the two across it 0.91 each on average. These counts move charge from anions to cations, so they compare only between sites with like neighbours, and to about 0.03 electron. In our tests such counts followed large changes of a gradient, but not always those of about 10%.", "At Sn1, Sn2 and Se, a coarser mesh of k-points may change the gradient by up to a quarter, or by 0.04 × 10²¹ V/m² where it is small.", "The remaining notes are on the crystal's structure and ground state.", "The ground state's bands, in r²SCAN+rVV10, touch or overlap only slightly, and that functional can close a real gap."]}, "run_times": {"this_property": ["r²SCAN+rVV10 single point with electric field gradients, 2 runs (11 atoms): 14 s (392 k-points) and 18 s (768 k-points) on 16 vCPUs (AMD EPYC).", "r²SCAN+rVV10 single point (11 atoms, 392 k-points): 16 s on 16 vCPUs (AMD EPYC).", "Together these used 13 vCPU-minutes."]}}